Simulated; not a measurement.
{"formula": "Sr3Ga2O6", "space_group": "I4/mmm", "property": "point defect", "of": {"defect": "N on O's site", "site": ["O", "8g", 0, 0.5, 0.0845]}, "method": {"name": "HSE06 supercell at one k-point, with the atoms held where r²SCAN left them after a search in PBEsol, and corrected for its size", "program": "VASP 6.6.1, with our DFT code for the band gap and the permittivities, and pydefect 0.10.1 for the correction", "known_error": "Only two deep acceptors' levels were checked, which were 0.06 and 0.13 eV deeper than measured."}, "notes": ["Charges from +1 to −1 were calculated, in a supercell of 99 atoms whose images lie 11.6 Å apart. There, at one mean-value k-point, away from Γ, VASP relaxed nine defect structures with PBEsol, and then, with r²SCAN, the best at each charge that the defect held. A relaxation stops, often at its first step in the second functional, once it is predicted to gain under 4 meV more in the first or 8 meV in the second, and that gain is counted. One that runs out of steps may have up to 50 meV left. The size correction (after Kumagai and Oba) uses a static permittivity of 11.2 to 17.3 by axis. Of two sites it is on the one that is lowest at a charge of −1, by 0.11 eV in PBEsol. Its other charges were started only there, and on another site its levels may differ.", "Only the nearest neighbours are listed, so longer bonds may be left out.", "The remaining notes are on the crystal's structure and ground state.", "The gap in r²SCAN is typically 20 to 30% too narrow, by our tests."], "caution": "Some of these results are doubtful; see the notes after them.", "values": {"host_band_gap_eV": 2.85, "stable_charges": [0, -1], "transition_levels": [{"charges": "0/-1", "above_valence_band_eV": 2.06, "below_conduction_band_eV": 0.79}]}, "structure": {"cell": {"a": 3.851, "c": 20.169}, "sites": [["Sr", "2a", 0, 0, 0], ["Sr", "4e", 0, 0, 0.1816], ["Ga", "4e", 0, 0, 0.3962], ["O", "4e", 0, 0, 0.3037], ["O", "8g", 0, 0.5, 0.0845]], "relaxed_in": "r²SCAN", "starting_structure": "a calculated one from the Open Quantum Materials Database"}, "ground_state": {"method": "r²SCAN", "program": "our DFT code", "energy_above_hull_meV_per_atom": 16, "magnetic_order": "none"}, "notes_on_the_results": {"notes": ["VASP then ran HSE06 on three of the defect's structures and on the perfect cell, with the atoms held. Those are the states that were stable in r²SCAN or might become so, and the hybrid hasn't tested any other charge. The valence-band top is the perfect cell's highest level, moved by r²SCAN's step from its k-point to the true top, and the gap of 2.8 eV is HSE06's by our DFT code.", "As the Fermi level rises through the gap, the defect's charge goes from 0 to −1. (0/−1) lies 2.06 eV above the valence-band top and 0.79 eV below the conduction-band bottom. No positive state was found to be stable in the gap (though the crossing (+1/0) lies only 0.30 eV inside the valence band).", "Counting from the valence-band top, the study from r²SCAN's energies, in the same gap, has (+1/0) at 0.26 eV; (0/−1) at 2.15 eV.", "At a charge of −1, it has 2 Ga at 1.89 Å and 4 Sr at 2.54 to 2.74 Å, where O had 2 Ga at 1.96 Å and 4 Sr at 2.57 to 2.75 Å. At a charge of 0, with one unpaired electron and 76% of the atoms' spin on one N, it has 2 Ga at 1.98 Å and 4 Sr at 2.60 to 2.84 Å, where O had 2 Ga at 1.96 Å and 4 Sr at 2.57 to 2.75 Å.", "At a charge of +1, HSE06 leaves a force of 0.7 eV/Å, net of any in the perfect cell, on an atom of a localised state that misses being stable by 0.30 eV, so that state might gain up to some tenths of an eV by relaxing.", "HSE06 often makes so wide a gap too narrow, by a few tenths of an eV or, in the widest, by over 2 eV, so levels may lie further from one edge or both than is given, and one just inside the true gap may be missed."]}, "run_times": {"this_property": ["Our DFT code, r²SCAN single point (11 atoms, 72 k-points): 7 s on 4 vCPUs (AMD EPYC).", "Our DFT code, HSE06 single point with band energies (11 atoms, 72 k-points, bands at 1 k-point): 27 s on 16 vCPUs (AMD EPYC).", "Our DFT code, r²SCAN single point with band energies (11 atoms, 144 k-points, bands at 4 k-points): 6 s on 4 vCPUs (AMD EPYC).", "Our DFT code, r²SCAN DFPT Γ-point phonons, permittivity and Born charges with their ground state (11 atoms, 100 k-points, further k-points of its own for the field's response): 22 s on 16 vCPUs (AMD EPYC).", "pydefect, finite-size charge corrections, 11 runs: 2 to 3 s each on 4 vCPUs, summing to 23 s.", "Its runs, timed or not, include those on the perfect crystal, and the semilocal search for the defect's structures."]}}